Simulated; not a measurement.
{"formula": "Rb2SrBr4", "space_group": "Pbam", "property": "orbital make-up of the electronic states", "method": {"name": "r²SCAN+rVV10, with Löwdin's projections of the states", "program": "our DFT code", "known_error": "In our tests on 61 crystals, our DFT code and VASP agreed within 0.05 eV on a centre and 1 point on a share nine times in ten, but another choice of orbitals often changes a share by 10 to 60% of itself, and typically moves a centre by 0.1 eV, or by 0.3 for an early metal's d and 0.7 for a metal's p."}, "notes": ["Our DFT code projects the states on free atoms' orbitals, made orthogonal by Löwdin's method, and our own script averages over energy, so counts and shares are approximate.", "A shell's centre is the mean energy of the middle 80% of its filled states, over all its element's atoms, and its marks are the means around their 10% and 90% points. Its count includes its share of the bonds, so a formally empty shell has one too.", "Energies are from the valence-band top, and states are counted down to −17 eV. A shell may have gaps between its marks, so its centre is a mean and needn't be a level. Weight in a distant band can pull a mark far out, and the centre too.", "The shares of the highest filled and the lowest empty state are means over any states that are degenerate with them. Those within 0.3 eV can differ, since a flatter band nearby can outweigh that state.", "The empty d shell of Sr is projected on for the shares, and not for the counts.", "The d shell of Sr is wide enough to take in part of the neighbours' states, so its weight in the filled states can be too high.", "These states are calculated without spin–orbit coupling, which would split Br 4p and Rb 4p.", "The remaining notes are on the crystal's structure and ground state.", "The gap of a halide in r²SCAN+rVV10 is typically 25 to 35% too narrow, by our tests."], "caution": "Some of these results are doubtful; see the notes after them.", "values": {"filled_shells": {"Rb 4p": {"electrons_per_atom": 6.0, "centre_eV": -8.81, "lower_mark_eV": -8.9, "upper_mark_eV": -8.7}, "Br 4p": {"electrons_per_atom": 5.8, "centre_eV": -0.76, "lower_mark_eV": -1.4, "upper_mark_eV": -0.3}}, "shares_within_0.3_eV_of_the_valence_band_top_percent": {"Br 4p": 98, "Sr 4d": 1, "the rest": 1}, "shares_within_0.3_eV_of_the_conduction_band_bottom_percent": {"Sr 4d": 8, "Br 4p": 2, "the rest": 90}, "shares_of_the_highest_filled_state_percent": {"Br 4p": 99, "the rest": 1}, "shares_of_the_lowest_empty_state_percent": {"Sr 4d": 6, "the rest": 94}}, "structure": {"cell": {"a": 8.459, "b": 13.444, "c": 4.723}, "sites": [["Rb", "4g", 0.0806, 0.3194, 0], ["Sr", "2b", 0, 0, 0.5], ["Br", "4g", 0.2225, 0.052, 0], ["Br", "4h", 0.138, 0.7951, 0.5]], "relaxed_in": "r²SCAN+rVV10", "starting_structure": "a calculated one from the Alexandria database"}, "ground_state": {"method": "r²SCAN+rVV10", "program": "our DFT code", "energy_above_hull_meV_per_atom": 12, "magnetic_order": "none"}, "notes_on_the_results": {"notes": ["The highest energy at which Rb 4p holds most of the states is −8.68 eV, and the next band begins 6.85 eV above that.", "The rest of the states lies in shells that aren't named, such as most elements' outer s, or in no orbital, as between the atoms. At the conduction-band bottom it is so large that the named shells are a poor description. Most metals' empty p shells aren't projected on, so their neighbours' counts and shares take in part of that weight."]}, "run_times": {"this_property": ["Our DFT code, r²SCAN+rVV10 single point with density of states, 2 runs (14 atoms, 54 k-points, 420-point k-mesh for the density of states): 17 to 56 s each on 16 vCPUs.", "Of these, the runs added for the analysis of the shells (methods run: r²SCAN+rVV10) used 4.5 vCPU-minutes.", "Of these, the runs added for the analysis of the band edges (methods run: r²SCAN+rVV10) used 15 vCPU-minutes.", "A calculation may also rest on runs that weren't added for it."]}}